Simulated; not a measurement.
{"formula": "Ba2PN3", "space_group": "P-1", "property": "refractive index and optical absorption", "method": {"name": "r²SCAN by independent particles, moved to HSE06's gap, without excitons, local fields, phonons or spin–orbit coupling", "program": "dft", "known_error": "In our tests on 54 crystals with direct gaps over 1.2 eV, it missed the refractive index measured below the gap by 3% on average, while Abbe numbers were about a quarter too high, and absorption near the edge was often only half the measured."}, "notes": ["Local fields, which are strong in a molecule or a molecular ion, would lower the index most along its bonds, and can halve the birefringence.", "The onsets share the error of HSE06's gap. In our tests on 150 semiconductors to which it gave 1 to 4 eV, HSE06 missed the measured gap by 0.3 eV on average, and was up to about 1 eV too narrow in ionic ones.", "Coordinates of k are in the reciprocal axes of the conventional cell.", "The remaining notes are on the crystal's structure and ground state.", "The gap in r²SCAN is typically 20 to 30% too narrow, by our tests."], "values": {"refractive_index_at_long_wavelengths": 2.22, "electronic_permittivity": 4.92, "refractive_index_at_589_nm": 2.32, "refractive_index_at_589_nm_by_polarisation": {"at 3° from a": 2.19, "at 32° from c": 2.32, "at 33° from b": 2.43}, "birefringence_at_long_wavelengths": 0.178, "birefringence_at_589_nm": 0.234, "abbe_number": 15, "onset_of_direct_absorption_at_1_per_μm_eV": 3.04, "onset_above_band_gap_eV": 0.13, "onset_of_direct_absorption_at_10_per_μm_eV": 3.58, "direct_absorption_at_589_nm_per_μm": 0, "efficiency_of_an_ideal_solar_cell_0.5_μm_thick_by_direct_absorption_percent": 3.8}, "structure": {"cell": {"a": 5.942, "b": 6.208, "c": 6.973, "alpha": 72.72, "beta": 66.41, "gamma": 62.31}, "sites": [["Ba", "2i", 0.0752, 0.1921, 0.1602], ["Ba", "2i", 0.3289, 0.5605, 0.3028], ["P", "2i", 0.3744, 0.0552, 0.6797], ["N", "2i", 0.1817, 0.3365, 0.7266], ["N", "2i", 0.3166, 0.9616, 0.4979], ["N", "2i", 0.3914, 0.8489, 0.887]], "relaxed_in": "r²SCAN", "starting_structure": "a guess, made by putting other elements into another crystal's structure, and relaxing or resizing it with learned potentials"}, "ground_state": {"method": "r²SCAN", "program": "dft", "energy_above_hull_meV_per_atom": 0, "magnetic_order": "none"}, "notes_on_the_results": {"notes": ["Every transition is moved up by 0.75 eV, which makes the least direct gap 3.04 eV, as in HSE06. The band gap in HSE06 is 2.91 eV, and without phonons nothing is absorbed between the two.", "The transition across r²SCAN's least direct gap, at the zone-boundary point k = (0, 0.5, 0.5), is allowed: its Kane energy 2|p|²/m is 1.01 eV, as a mean over polarisations.", "Some polarisation reaches 1 per μm at 3.04 eV, and at 3.50 eV all of them do, a spread of 0.46 eV. The first polarisation lies nearly perpendicular to the ac plane and the last at 5° from a, 87° apart.", "Up to 10 eV, the mean ε₂, smoothed, has a peak of 5.9 at 7.6 eV.", "Sunlight (AM1.5G) offers 2.4 mA/cm² above the band gap of 2.91 eV, of which a film 500 nm thick on a mirror, with no reflection at its front, absorbs 1.6 by direct transitions. With only the radiative loss of a perfect absorber with that gap, a film's efficiency would be 3.8%."]}, "run_times": {"this_property": ["HSE06 single point with band energies (12 atoms, 48 k-points, bands at 5 k-points): 20 s on 16 vCPUs (AMD EPYC).", "r²SCAN single point with independent-particle optics, 2 runs (12 atoms, 80 k-points): 19 s (1 k-point for the optics, 39 empty bands) and 12 min (62 empty bands) on 4 vCPUs (AMD EPYC).", "Together these used 54 vCPU-minutes."]}}